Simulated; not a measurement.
{"formula": "LaBi5O9", "space_group": "Cm", "property": "Seebeck coefficient against doping and temperature", "of": {"carriers": "electrons"}, "method": {"name": "Boltzmann equation at a constant relaxation time, on r²SCAN's bands with spin–orbit coupling and without rVV10", "program": "The DFT code and BoltzTraP2 26.3.1", "known_error": "In our only tests with gaps over 1 eV in r²SCAN, on three oxides and TiCoSb, whose gaps reach 2.2 eV, it fell short of all 14 measured coefficients, typically by a third. Our checks add no k-points between the lines that a note describes, so a value can occasionally be off by several times what they show, above all where many bands cross near an edge, as in a supercell."}, "notes": ["Each mass is that of one parabolic band with as many electrons and the same conductivity or Seebeck coefficient.", "While one sign of carrier conducts, the coefficient depends on how the relaxation time changes with energy, and not on its length. The second set of values has scattering in proportion to the density of states, which in doped crystals missed measurements by more, nearly always falling short, and sometimes had the wrong sign.", "The highest power factor is sought among the dopings of 10¹⁷ to 10²¹ per cm³ that give the coefficient the carriers' own sign, and leave the Fermi level within 0.5 eV of the gap.", "Doping only moves the Fermi level in the static crystal's bands, which is crude at 10²¹ per cm³. Phonon drag and polarons are left out, and whether the crystal can be so doped or so heated isn't calculated.", "The remaining notes are on the crystal's structure and ground state.", "The gap in r²SCAN+rVV10 is typically 20 to 30% too narrow, by our tests."], "caution": "Some of these results are doubtful; see the notes after them.", "structure": {"cell": {"a": 18.381, "b": 3.945, "c": 6.868, "beta": 98.83}, "sites": [["La", "2a", 0, 0, 0], ["Bi", "2a", 0.1603, 0, 0.4191], ["Bi", "2a", 0.3268, 0, 0.0875], ["Bi", "2a", 0.494, 0, 0.5027], ["Bi", "2a", 0.6639, 0, 0.8799], ["Bi", "2a", 0.8231, 0, 0.6035], ["O", "2a", 0.0418, 0, 0.3732], ["O", "2a", 0.133, 0, 0.0575], ["O", "2a", 0.2248, 0, 0.7384], ["O", "2a", 0.3374, 0, 0.4284], ["O", "2a", 0.4417, 0, 0.1295], ["O", "2a", 0.5451, 0, 0.8274], ["O", "2a", 0.6304, 0, 0.541], ["O", "2a", 0.8439, 0, 0.9406], ["O", "2a", 0.9374, 0, 0.6509]], "relaxed_in": "r²SCAN+rVV10", "starting_structure": "a calculated one from the Alexandria database"}, "values": {"net_doping_per_cm3": [1e+18, 1e+19, 1e+20, 1e+21], "seebeck_coefficient_microvolt_per_K": {"300 K": [-575, -377, -182, -36], "600 K": [-640, -442, -244, -76], "900 K": [-680, -483, -285, -106]}, "seebeck_coefficient_with_scattering_by_density_of_states_microvolt_per_K": {"300 K": [-563, -366, -176, -14], "600 K": [-629, -430, -233, -40], "900 K": [-658, -460, -261, -63]}, "seebeck_coefficient_by_axis_microvolt_per_K": {"best conducting": {"300 K": [-574, -376, -181, -36], "600 K": [-639, -441, -244, -77], "900 K": [-680, -483, -286, -110]}, "second": {"300 K": [-577, -379, -183, -33], "600 K": [-640, -441, -243, -67], "900 K": [-676, -478, -280, -93]}, "third": {"300 K": [-542, -344, -154, -124], "600 K": [-658, -461, -274, -182], "900 K": [-762, -565, -373, -192]}}, "conductivity_over_relaxation_time_1e18_per_ohm_m_s": {"300 K": [0.02, 0.2, 2.0, 19], "600 K": [0.02, 0.2, 2.0, 19], "900 K": [0.02, 0.2, 2.0, 19]}, "conductivity_over_relaxation_time_by_axis_1e18_per_ohm_m_s": {"best conducting": {"300 K": [0.032, 0.32, 3.2, 30], "600 K": [0.032, 0.32, 3.2, 31], "900 K": [0.031, 0.31, 3.1, 30]}, "second": {"300 K": [0.027, 0.27, 2.7, 27], "600 K": [0.027, 0.27, 2.7, 26], "900 K": [0.026, 0.26, 2.6, 24]}, "third": {"300 K": [0.0012, 0.012, 0.11, 1.2], "600 K": [0.0011, 0.011, 0.1, 1.9], "900 K": [0.0013, 0.013, 0.14, 2.4]}}, "undoped_seebeck_coefficient_microvolt_per_K": {"900 K": -503}, "undoped_seebeck_coefficient_with_scattering_by_density_of_states_microvolt_per_K": {"900 K": -750}, "undoped_seebeck_coefficient_by_axis_microvolt_per_K": {"best conducting": {"900 K": -293}, "second": {"900 K": -845}, "third": {"900 K": -774}}, "undoped_conductivity_over_relaxation_time_1e18_per_ohm_m_s": {"900 K": 0.0011}, "undoped_conductivity_over_relaxation_time_by_axis_1e18_per_ohm_m_s": {"best conducting": {"900 K": 0.002}, "second": {"900 K": 0.0012}, "third": {"900 K": 6.5e-05}}, "undoped_carriers_of_each_sign_per_cm3": {"900 K": 4.3e+16}, "fermi_level_above_the_conduction_band_bottom_eV": {"300 K": [-0.11, -0.05, 0.02, 0.23], "600 K": [-0.27, -0.15, -0.02, 0.22], "900 K": [-0.45, -0.27, -0.08, 0.21]}, "conductivity_mass_in_electron_masses": {"300 K": [1.4, 1.4, 1.4, 1.4], "600 K": [1.4, 1.4, 1.4, 1.4], "900 K": [1.4, 1.4, 1.4, 1.5]}, "seebeck_mass_in_electron_masses": {"300 K": [1.9, 1.9, 1.8, 1.2], "600 K": [1.6, 1.5, 1.5, 1.3], "900 K": [1.4, 1.4, 1.4, 1.3]}, "highest_power_factor_over_relaxation_time_1e10_W_per_m_K2_s": {"300 K": 6.7, "600 K": 14, "900 K": 23}, "doping_at_that_power_factor_per_cm3": {"300 K": 1e+20, "600 K": 3e+20, "900 K": 5e+20}, "seebeck_coefficient_at_that_power_factor_microvolt_per_K": {"300 K": -163, "600 K": -161, "900 K": -154}, "gap_of_these_bands_eV": 1.5}, "ground_state": {"method": "r²SCAN+rVV10", "program": "dft", "energy_above_hull_meV_per_atom": 76, "magnetic_order": "none"}, "notes_on_the_results": {"notes": ["The bands have a gap of 1.50 eV, against a gap of 1.58 eV without spin–orbit coupling. r²SCAN puts empty f bands too low and filled ones too high, so these results would be unreliable if the narrow f bands of La lay near a band edge, which this calculation doesn't tell.", "Within 0.3 eV of their bottom, the conduction bands have minima at the zone-boundary point k = (0.5, 0.5, −0.5) (one valley, in one spin–orbit branch), at the zone-boundary point k = (0.5, 0.5, −0.5) (2 valleys, in one spin–orbit branch, 0.01 eV higher), at a point near k = (0.06, 0, −0.18) (2 valleys, in one spin–orbit branch, 0.26 eV higher) and at Γ (one valley, in one spin–orbit branch, 0.29 eV higher). Here k is in the reciprocal axes of the conventional cell. Valleys with a barrier of under 15 meV between them count as one. Where the coupling parts the spins, a valley that is named for a point may lie beside it. Where two bands cross, the interpolation can make the crossing look like a valley.", "The sums count the calculated bands' states within 1.2 eV of the band edges, with BoltzTraP2's limit on the Fermi function's argument (fd._FD_XMAX) set to 60. For the second set, our script finds the mean squared velocity at each energy in bins of 0.005 meV, on up to eight randomly shifted k-meshes.", "BoltzTraP2 interpolated the bands from 841 k-points that symmetry leaves distinct, and misses further points near the edges by about 1 meV. The crystal's lattice planes lie up to 9.1 Å apart, so each k-point near a band edge was put on a line of 16 across the zone, at right angles to those planes. As a check, the sums were repeated with lines of half as many, and with a Fourier series that is smoother from one line to the next, each time with other random shifts. That changes the given tables of Seebeck coefficients and conductivities by 3% or less, with a coefficient's size taken as at least 86 μV/K and at most 500.", "The undoped values hang on the gap, and the coefficient above all on the assumption that electrons and holes have the same relaxation time. At 900 K they hold only for a perfect crystal, since a real one's defects can outnumber so few carriers. At 300 and 600 K so few carriers cross the gap that they aren't given.", "The values without an axis are for grains of all orientations side by side. In so low a symmetry the axes are the conductivity's principal ones, which are found anew at each doping and temperature. It can conduct under 5% as well along the third as it does at best, so the coefficient there is of little use."]}, "run_times": {"this_property": ["r²SCAN single point (15 atoms, 36 k-points): 14 s on 4 vCPUs (AMD EPYC).", "r²SCAN single point (15 atoms, 160 k-points): 12 s on 16 vCPUs (AMD EPYC).", "r²SCAN single point with band energies (15 atoms, 36 k-points, bands at 98 k-points): 14 s on 16 vCPUs (AMD EPYC).", "r²SCAN single point with band energies (15 atoms, 36 k-points, bands at 25 k-points): 20 s on 4 vCPUs (AMD EPYC).", "r²SCAN+SOC single point with band energies, 2 runs (15 atoms, 36 k-points): 35 s (bands at 51 k-points) and 72 s (bands at 135 k-points) on 16 vCPUs (AMD EPYC).", "r²SCAN+SOC single point with band energies, 3 runs (15 atoms, 36 k-points, bands at 231 k-points): 3.1 to 4.5 min each on 16 vCPUs (Intel Xeon), summing to 11 min.", "BoltzTraP2, band interpolation and Boltzmann transport, 3 runs (15 atoms, 14 bands): from 18 s (429 irreducible k-points) to 26 s (841 irreducible k-points) on 4 vCPUs (AMD EPYC), summing to 67 s.", "BoltzTraP2, band interpolation and search for valleys (15 atoms, 14 bands, 154 irreducible k-points): 3 s on 4 vCPUs (AMD EPYC).", "Together these used 3.8 vCPU-hours."]}}